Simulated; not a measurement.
{"formula": "Cs3AgF5", "space_group": "P4/mbm", "property": "effective masses", "method": {"name": "r²SCAN without spin–orbit coupling or phonons, as the bare bands' conductivity masses, averaged over each edge's carriers at 300 K", "program": "The DFT code and BoltzTraP2 26.3.1"}, "notes": ["A carrier's mass is the harmonic mean over directions.", "The distance to the next band is the least at one k-point, among the states within 0.1 eV of the edge.", "A density-of-states mass is that of one band with both spins which would hold as many carriers.", "Spin–orbit coupling splits a degenerate valence top, and can make the holes' density-of-states mass lighter.", "The moments are held in their order, which a real crystal may have lost at 300 K. Another order, even of nearly the same energy, can halve or double a heavy mass.", "Values are capped at 50 mₑ. A heavier mass is only rough, and the interpolation's noise can make it far too light.", "The remaining notes are on the crystal's structure and ground state.", "r²SCAN can choose the wrong magnetic order, or give one to a crystal that really has none."], "caution": "Some of these results are doubtful; see the notes after them.", "structure": {"cell": {"a": 7.82, "c": 6.872}, "sites": [["Cs", "2a", 0, 0, 0], ["Cs", "4h", 0.1732, 0.6732, 0.5], ["Ag", "2d", 0, 0.5, 0], ["F", "2b", 0, 0, 0.5], ["F", "8k", 0.3644, 0.8644, 0.2056]], "relaxed_in": "r²SCAN", "starting_structure": "a calculated one from the Alexandria database"}, "values": {"electron_mass_mₑ": "over 50", "electron_masses_by_direction_mₑ": {"in the ab plane": "over 50", "along c": "over 50"}, "electron_density_of_states_mass_mₑ": 29, "effective_density_of_conduction_states_at_300_K_per_cm3": 3.8e+21, "conduction_bottom_at": "Γ", "distance_to_the_next_conduction_band_of_its_spin_eV": 0.0, "distance_to_the_conduction_bottom_of_the_other_spin_eV": 2.9, "hole_mass_mₑ": "over 50", "hole_masses_by_direction_mₑ": {"in the ab plane": "over 50", "along c": "over 50"}, "hole_density_of_states_mass_mₑ": 22, "effective_density_of_valence_states_at_300_K_per_cm3": 2.6e+21, "valence_top_at": "Z", "distance_to_the_next_valence_band_of_its_spin_eV": 0.0, "distance_to_the_valence_top_of_the_other_spin_eV": 0.35}, "ground_state": {"method": "r²SCAN", "program": "dft", "energy_above_hull_meV_per_atom": 41, "magnetic_order": "ferromagnetic", "kind_of_order_is_decided_in_this_method": false}, "notes_on_the_results": {"notes": ["Electrons, whose edge lies at Γ: 210 mₑ in the ab plane and 390 along c, with a harmonic mean of 240. Their density-of-states mass, that of one band with both spins which would hold as many carriers as all their valleys do, is 28.5 mₑ. Two bands of one spin meet at the edge, to within 5 meV. The other spin's edge lies about 2.90 eV higher.", "Holes, whose edge lies at Z: 160 mₑ in the ab plane and 130 along c, with a harmonic mean of 150. Their density-of-states mass, that of one band with both spins which would hold as many carriers as all their valleys do, is 21.9 mₑ. Two bands of one spin meet at the edge, to within 5 meV. The other spin's edge lies about 0.35 eV lower.", "HSE06 puts the conduction bottom at R, so the electrons' masses may differ from these.", "The gap of these bands, 1.32 eV, is well under HSE06's, 2.97, so their edges may be other states than the real ones, or have other shapes.", "The remaining notes are on the crystal's structure and ground state.", "The magnetic order is undecided, since the lowest states are too close to rank with confidence.", "Without a U, the gap in r²SCAN of a compound with moments on an open d shell can be several times too narrow."], "on_the_method": {"known_error": "We have no test on magnets or on bands as narrow as its electrons' and holes', whose masses depend strongly on the functional, and whose real carriers often hop as small polarons."}}, "run_times": {"this_property": ["r²SCAN single point with band energies, 5 runs (18 atoms, 96 k-points, spin-polarised): from 7 s (bands at 1 k-point) to 1.8 min (bands at 320 k-points) on 16 vCPUs, summing to 4.2 min.", "BoltzTraP2, band interpolation and Boltzmann transport (18 atoms, 8 bands, 74 irreducible k-points): 4 s on 4 vCPUs (Intel Xeon).", "Together these used 68 vCPU-minutes."]}}